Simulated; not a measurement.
{"formula": "BaCa2WN4", "space_group": "Pbca", "property": "spin–orbit splittings at the band edges", "method": {"name": "r²SCAN with spin–orbit coupling", "program": "dft", "known_error": "In our tests on 11 semiconductors with no atom heavier than tellurium, r²SCAN's split-off energies were typically 5% under the measured ones (in Carrier and Wei, arXiv:cond-mat/0403409), while its gaps are usually too narrow, and its spin splittings have had only one test against measurement (Sakano et al., arXiv:1205.3005)."}, "notes": ["The bands, and so the gap, were made self-consistent with spin–orbit coupling, with no atom moved.", "The crystal has an inversion, which with time reversal keeps every level twofold, so no band's spins are split.", "Coordinates of k are in the reciprocal axes of the conventional cell.", "The remaining notes are on the crystal's structure and ground state.", "The gap in r²SCAN is typically 20 to 30% too narrow, by our tests."], "values": {"r²SCAN_gap_without_the_coupling_eV": 2.97, "r²SCAN_gap_with_the_coupling_eV": 2.96, "valence_top_at": "Γ", "conduction_bottom_at": "near k = (0, 0.42, 0)", "valence_spin_splitting_meV": 0, "valence_spin_splitting_coefficient_α_eV_Å": 0, "conduction_spin_splitting_meV": 0, "conduction_spin_splitting_coefficient_α_eV_Å": 0}, "structure": {"cell": {"a": 9.363, "b": 11.661, "c": 10.233}, "sites": [["Ba", "8c", 0.1801, 0.1215, 0.2383], ["Ca", "8c", 0.0333, 0.1032, 0.6219], ["Ca", "8c", 0.1245, 0.6327, 0.5399], ["W", "8c", 0.1984, 0.1116, 0.9024], ["N", "8c", 0.0592, 0.0092, 0.8441], ["N", "8c", 0.1111, 0.2318, 0.9946], ["N", "8c", 0.179, 0.5279, 0.0101], ["N", "8c", 0.1992, 0.6671, 0.76]], "relaxed_in": "r²SCAN", "starting_structure": "a calculated one from the Materials Project"}, "ground_state": {"method": "r²SCAN", "program": "dft", "energy_above_hull_meV_per_atom": 0, "magnetic_order": "none"}, "notes_on_the_results": {"notes": ["Without the coupling, neither edge is a threefold level that lies clear of the other bands, so no split-off energy is given."]}, "run_times": {"this_property": ["r²SCAN+SOC single point with band energies (64 atoms, 8 k-points, with a search for the band edges over many further k-points): 94 s on 16 vCPUs (AMD EPYC)."]}}